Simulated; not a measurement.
{"formula": "VMnGe", "space_group": "P-62m", "property": "a calculation that gave no result", "of": {"calculation": "magnetocrystalline anisotropy", "settings": {"functional": "r2SCAN", "self-consistent": false}}, "method": {"name": "magnetocrystalline anisotropy, for the crystal as relaxed in r²SCAN", "program": "dft"}, "notes": ["The remaining notes are on the crystal's structure and ground state.", "r²SCAN can give a metal moments that are too large, or that the real one lacks, and can choose the wrong order.", "r²SCAN's large moments on V or Mn made several metals' volumes over 5% too large in our tests."], "caution": "The crystal's structure or ground state is in some doubt; see the notes after the results.", "structure": {"cell": {"a": 6.731, "c": 3.259}, "sites": [["V", "3f", 0.3962, 0, 0], ["Mn", "3g", 0.7335, 0, 0.5], ["Ge", "1a", 0, 0, 0], ["Ge", "2d", "1/3", "2/3", 0.5]], "relaxed_in": "r²SCAN", "starting_structure": "a calculated one from the Alexandria database"}, "ground_state": {"method": "r²SCAN", "program": "dft", "energy_above_hull_meV_per_atom": 29, "magnetic_order": "antiferromagnetic", "kind_of_order_is_decided_in_this_method": false}, "notes_on_the_results": {"notes": ["The anisotropy is not settled, since the spins' response to spin–orbit coupling comes out unstable. An unstable response may be the method's fault, or the calculated collinear order may be no minimum.", "The remaining notes are on the crystal's structure and ground state.", "The magnetic order is undecided, since the lowest states are too close to rank with confidence.", "In its magnetic order, a distortion strains the crystal by up to 1.0% and shifts atoms by up to 0.08 Å, which is averaged out in the structure that is given."]}, "run_times": {"this_calculation": ["r²SCAN single point with force-theorem magnetic anisotropy, stopped by an error, 3 runs (18 atoms, 144 k-points, spin-polarised): 3.3 to 5.2 min each on 16 vCPUs (Intel Xeon), summing to 12 min."]}}